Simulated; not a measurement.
{"formula": "NbCoAu", "space_group": "Cmcm", "property": "relaxed structure and formation energy", "method": {"name": "r²SCAN", "program": "our DFT code", "known_error": "On magnetic metals in our tests, it missed measured formation enthalpies by 0.08 eV per atom and volumes by 2% on average. Its competing phases and elements may have used any of our builds. Put on one zero, their energies agreed within 0.13 meV per atom in nine of ten, but about one magnetic run in fifty ended in another state."}, "notes": ["A learned potential took the relaxation's first steps, and DFT finished it. No distortion of lower symmetry was looked for, except any that an order of spins or orbitals brings, so the crystal may be unstable against one.", "The values with spin–orbit coupling rest on a further run, with no atom moved and the spins started along c. All the others leave it out. In our tests on six compounds, our DFT code and VASP differed by 0.01 eV per atom on average in the coupling's effect on the formation energy.", "The hull is built from a list of measured and predicted phases of these elements, in the same method. Most of those were relaxed by a learned potential and then loosely by DFT, which in a few left the potential's cell as it was.", "In our tests the cohesive energies of 22 transition metals missed by 0.4 eV per atom on average, and a compound carries its elements' errors in proportion.", "The states at the Fermi level are averaged over about 0.1 eV.", "The formation energy is relative to bcc Nb, ferromagnetic fcc Co (lower in r²SCAN than its usual form) and fcc Au.", "Our list of phases has no other structure of this formula, so none was compared.", "r²SCAN puts the magnetic metals Cr, Fe and Co too low in energy beside many of their compounds, so one that has been made can seem unstable, most of all where that element is among its competing phases. In our tests, the formation energies of CoSb, Co₂P, Zr₂Co, HfCo₂, FeGe, FeSi and Cr₃Si lay about 0.1 to 0.2 eV per atom above measured ones, but those of Pt's alloys with Cr or Fe (CrPt₃, FePt, FePt₃ and Fe₃Pt) lay about as far below.", "A non-collinear magnetic order, of which none was calculated, may be lower.", "r²SCAN can give a metal moments that are too large, or that the real one lacks, and can choose the wrong order."], "caution": "Some of these results are doubtful; see the notes after them.", "structure": {"cell": {"a": 3.044, "b": 15.667, "c": 3.87}, "sites": [["Nb", "4c", 0, 0.0967, 0.25], ["Co", "4c", 0, 0.4583, 0.25], ["Au", "4c", 0, 0.2953, 0.25]], "relaxed_in": "r²SCAN", "before_relaxation": {"source": "a calculated one from the Alexandria database", "space_group": "Cmcm", "cell": {"a": 3.045, "b": 16.001, "c": 3.863}, "sites": [["Nb", "4c", 0, 0.0901, 0.25], ["Co", "4c", 0, 0.4551, 0.25], ["Au", "4c", 0, 0.2963, 0.25]]}}, "values": {"formation_energy_eV_per_atom": -0.074, "energy_above_hull_meV_per_atom": 53, "cohesive_energy_eV_per_atom": 4.93, "band_gap_eV": 0.0, "states_at_fermi_level_per_eV_per_atom": 0.53, "unenhanced_sommerfeld_coefficient_mJ_per_K2_per_mol_of_atoms": 1.26, "density_g_per_cm3": 12.55, "volume_Å3_per_atom": 15.38, "magnetic_order": "antiferromagnetic", "kind_of_order_is_decided_in_this_method": true, "net_moment_μB_per_formula_unit": 0.0, "formation_energy_with_spin_orbit_eV_per_atom": -0.089, "band_gap_with_spin_orbit_eV": 0.0, "states_at_fermi_level_with_spin_orbit_per_eV_per_atom": 0.54, "dimensions_of_bonding": 3, "is_polar": false, "nearest_neighbours_Å": {"Co–Co": 2.33, "Co–Au": 2.55, "Nb–Co": 2.61}, "neighbours": {"Nb": "6 Co (4 at 2.61 and 2 at 2.65 Å), 5 Au (4 at 2.99 and 1 at 3.11 Å) and 2 Nb at 3.04 Å", "Co": "2 Co at 2.33 Å, 1 Au at 2.55 Å and 6 Nb (4 at 2.61 and 2 at 2.65 Å)", "Au": "1 Co at 2.55 Å, 6 Au (4 at 2.84 and 2 at 3.04 Å) and 5 Nb (4 at 2.99 and 1 at 3.11 Å) [cuboctahedron]"}, "lowest_mixture_of_other_formulas": [{"formula": "NbAu2", "space_group": "P6/mmm", "share_of_atoms": 0.5, "formation_energy_eV_per_atom": -0.168, "structure_is_from": "the Materials Project"}, {"formula": "NbCo", "space_group": "Pm-3m", "share_of_atoms": 0.333, "formation_energy_eV_per_atom": -0.127, "structure_is_from": "the Materials Project"}, {"formula": "Co", "share_of_atoms": 0.167}], "energy_above_that_mixture_meV_per_atom": 53}, "notes_on_the_results": {"notes": ["In its magnetic order, a distortion strains the crystal by up to 1.0% and shifts atoms by up to 0.04 Å, which is averaged out in the structure that is given."]}, "run_times": {"relaxation_and_ground_state": ["The learned potential PET-OMat, first guess at the structure, which DFT may not use (6 atoms): 11 s on 4 vCPUs (AMD EPYC).", "Our DFT code, r²SCAN single point, 8 runs (6 atoms): from 11 s (560 k-points, light settings) to 27 s (800 k-points, spin-polarised, light settings) on 4 vCPUs (AMD EPYC), summing to 2.7 min.", "Our DFT code, r²SCAN single point, 11 runs (spin-polarised): from 11 s (6 atoms, 1,188 k-points) to 53 s (24 atoms, 160 k-points, light settings) on 16 vCPUs (AMD EPYC), summing to 4.4 min.", "Our DFT code, r²SCAN relaxation, 2 runs (spin-polarised): 19 s (6 atoms, 432 k-points, 7 steps) and 32 s (12 atoms, 240 k-points, 6 steps) on 16 vCPUs (AMD EPYC).", "Our DFT code, r²SCAN single point with band energies (12 atoms, 576 k-points, bands at 311 k-points, spin-polarised): 77 s on 16 vCPUs (AMD EPYC).", "Our DFT code, r²SCAN single point with density of states (12 atoms, 120 k-points, 960-point k-mesh for the density of states, spin-polarised): 26 s on 16 vCPUs (AMD EPYC).", "Our DFT code, r²SCAN+SOC single point with density of states (12 atoms, 120 k-points, 960-point k-mesh for the density of states): 84 s on 16 vCPUs (AMD EPYC).", "Together these used 2.4 vCPU-hours."]}}